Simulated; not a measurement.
{"formula": "GdCuSnTe3", "space_group": "Cmcm", "property": "magnetic ground state among collinear orders", "method": {"name": "r²SCAN+rVV10", "program": "dft", "known_error": "On compounds whose moments are Gd's in our tests, it told rightly whether a magnet has a net moment or is an antiferromagnet in 74 of 88, and gave a net moment to 14 of the 68 antiferromagnets. Its competing phases and elements may have used any of our builds. Put on one zero, their energies agreed within 0.13 meV per atom in nine of ten, but about one magnetic run in fifty ended in another state."}, "notes": ["The moments are spins alone, and a site's is that within a sphere whose radius is about 0.4 of its atom's shortest bond.", "The values with spin–orbit coupling rest on a further run, with no atom moved and the spins started along c. All the others leave it out.", "Without spin–orbit coupling, a narrow gap in r²SCAN+rVV10 of a compound of Sb, Te, Hg or Tl can be too wide as well as too narrow.", "With spin–orbit coupling a gap in r²SCAN+rVV10 is usually too narrow, so it needn't be nearer the real one than the gap without."], "caution": "Some of these results are doubtful; see the notes after them.", "structure": {"cell": {"a": 4.241, "b": 14.361, "c": 11.219}, "sites": [["Gd", "4a", 0, 0, 0], ["Cu", "4c", 0, 0.4724, 0.25], ["Sn", "4c", 0, 0.7658, 0.25], ["Te", "4c", 0, 0.0855, 0.25], ["Te", "8f", 0, 0.3541, 0.0706]], "relaxed_in": "r²SCAN+rVV10", "starting_structure": "a calculated one from the Open Quantum Materials Database"}, "values": {"magnetic_order": "antiferromagnetic", "kind_of_order_is_decided_in_this_method": false, "net_moment_μB_per_formula_unit": 0.0, "site_moments_μB": {"Gd": [7.03, -7.03]}, "with_spin_orbit": {"sizes_of_spin_moments_μB": {"Gd": 7.0}}, "without_it_on_the_same_k_points": {"sizes_of_spin_moments_μB": {"Gd": 7.03}}, "list_of_orders": [{"order": "the ground state's order (spins opposed in none of the Gd–Gd pairs at 4.24 Å, all at 5.61 Å and none at 7.49 Å)", "energy_meV_per_magnetic_atom": -1.0}, {"order": "spins opposed in none of the Gd–Gd pairs at 4.24 Å, all at 5.61 Å and all at 7.49 Å", "energy_meV_per_magnetic_atom": -0.8}, {"order": "spins opposed in none of the Gd–Gd pairs at 4.24 Å, half at 5.61 Å and all at 7.49 Å", "energy_meV_per_magnetic_atom": -0.7}, {"order": "spins opposed in none of the Gd–Gd pairs at 4.24 Å, half at 5.61 Å and none at 7.49 Å", "energy_meV_per_magnetic_atom": -0.5}, {"order": "spins opposed in all of the Gd–Gd pairs at 4.24 Å, none at 5.61 Å and half at 7.49 Å", "energy_meV_per_magnetic_atom": -0.2}, {"order": "parallel spins", "energy_meV_per_magnetic_atom": 0}]}, "ground_state": {"method": "r²SCAN+rVV10", "program": "dft", "energy_above_hull_meV_per_atom": 47}, "notes_on_the_results": {"notes": ["By their coarse meshes of k-points, the list's energies can be several meV off.", "The magnetic order is undecided, since the lowest states are too close to rank with confidence. One of them has a net moment of 7.0 μB per formula unit, and the values are for another. Spins are parallel out to 4.24 Å, and opposed in all of the Gd–Gd pairs at 5.61 Å and in all at 7.03 Å. The spins form alternating (001) layers, 5.6 Å apart.", "This is the lowest state found from nine collinear starts. The list's distances and energies, per Gd, are from rougher runs with fewer k-points, on the structure relaxed from parallel spins. With the full k-points, and relaxed only where that promised a gain, this state lies 1.0 meV per Gd below parallel spins. Relaxing this order promised next to no gain, so its structure is the one to which the parallel start relaxed. The gap depends on the order: in r²SCAN+rVV10 and on the same k-points, another state, with a net moment of 7.0 μB per formula unit, has a gap that is 0.17 eV narrower. The list leaves out further states, from −0.4 up."]}}